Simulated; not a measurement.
{"formula": "CrAs", "space_group": "Pnma", "property": "formation and cohesive energy", "units": {"formation energy": "eV per atom", "cohesive energy": "eV per atom"}, "notes": ["These energies are for 0 K, without zero-point motion, and without spin–orbit coupling unless their method names it.", "The starting structure is a measured one from the Crystallography Open Database, with 8 atoms in the primitive cell.", "Each ground state has the lowest of a few collinear magnetic orders, which needn't be the real crystal's.", "A method without structure_from relaxed the crystal itself. Its time sums all of its runs on this crystal, with any search of magnetic orders. A method with structure_from starts from that ground state, whose runs its time leaves out, and so does one with relaxed_again_from, which then relaxes the crystal by its own method. Runs on elements and free atoms, which many crystals share, are mostly left out too. Machines differ, so like runs' times can differ severalfold. K-points are counted before symmetry."], "calculated": {"the local density approximation": [{"method": "LDA", "program": "our DFT code", "notes": ["Its PAW files were made for PBE, and in tests two programs' LDA formation energies typically differed by 0.01 eV per atom, and by 0.02 in oxides."], "values": {"formation energy": -0.211}, "magnetic_order": "antiferromagnetic, undecided", "vCPU_hours": 2.3, "longest_run": "Our DFT code, LDA single point (8 atoms, 240 k-points, spin-polarised, light settings): 89 s on 16 vCPUs (Intel Xeon)"}], "GGAs": [{"method": "AM05", "program": "VASP 6.6.1", "values": {"formation energy": -0.212}, "magnetic_order": "antiferromagnetic"}, {"method": "BLYP", "program": "our DFT code", "values": {"formation energy": -0.13}, "magnetic_order": "antiferromagnetic", "vCPU_hours": 2.1, "longest_run": "Our DFT code, BLYP single point (16 atoms, 112 k-points, spin-polarised, light settings): 51 s on 4 vCPUs (Intel Xeon)"}, {"method": "PBE", "program": "our DFT code", "values": {"formation energy": -0.205}, "magnetic_order": "antiferromagnetic", "vCPU_hours": 1.6, "longest_run": "Our DFT code, PBE single point (8 atoms, 672 k-points, spin-polarised): 56 s on 4 vCPUs (Intel Xeon)"}, {"method": "PBEsol", "program": "our DFT code", "values": {"formation energy": -0.21}, "magnetic_order": "antiferromagnetic", "vCPU_hours": 2.1, "longest_run": "Our DFT code, PBEsol relaxation (16 atoms, 160 k-points, spin-polarised, 6 steps): 89 s on 16 vCPUs (Intel Xeon)"}, {"method": "revPBE", "program": "our DFT code", "values": {"formation energy": -0.185}, "magnetic_order": "antiferromagnetic", "vCPU_hours": 1.3, "longest_run": "Our DFT code, revPBE single point (16 atoms, 112 k-points, spin-polarised, light settings): 48 s on 4 vCPUs (Intel Xeon)"}, {"method": "RPBE", "program": "our DFT code", "values": {"formation energy": -0.181}, "magnetic_order": "antiferromagnetic", "vCPU_hours": 1.3, "longest_run": "Our DFT code, RPBE relaxation (8 atoms, 320 k-points, spin-polarised, 7 steps): 56 s on 16 vCPUs (Intel Xeon)"}], "GGAs with dispersion forces": [{"method": "BEEF-vdW", "program": "VASP 6.6.1", "values": {"formation energy": -0.185}, "magnetic_order": "antiferromagnetic"}, {"method": "optB86b-vdW", "program": "VASP 6.6.1", "values": {"formation energy": -0.202}, "magnetic_order": "antiferromagnetic"}, {"method": "optB88-vdW", "program": "VASP 6.6.1", "values": {"formation energy": -0.196}, "magnetic_order": "antiferromagnetic"}, {"method": "PBE+D3", "program": "our DFT code", "values": {"formation energy": -0.233}, "magnetic_order": "antiferromagnetic", "vCPU_hours": 1.8, "longest_run": "Our DFT code, PBE+D3 relaxation (16 atoms, 160 k-points, spin-polarised, 6 steps): 2.2 min on 16 vCPUs (Intel Xeon)"}, {"method": "rev-vdW-DF2", "program": "VASP 6.6.1", "values": {"formation energy": -0.19}, "magnetic_order": "antiferromagnetic"}, {"method": "revPBE+D3", "program": "our DFT code", "values": {"formation energy": -0.27}, "magnetic_order": "antiferromagnetic", "vCPU_hours": 1.3, "longest_run": "Our DFT code, revPBE+D3 single point (8 atoms, 720 k-points, spin-polarised): 61 s on 4 vCPUs (Intel Xeon)"}, {"method": "rVV10", "program": "VASP 6.6.1", "values": {"formation energy": -0.094}, "magnetic_order": "antiferromagnetic"}, {"method": "vdW-DF-cx", "program": "VASP 6.6.1", "values": {"formation energy": -0.212}, "magnetic_order": "antiferromagnetic"}, {"method": "vdW-DF2", "program": "VASP 6.6.1", "values": {"formation energy": -0.095}, "magnetic_order": "antiferromagnetic"}, {"method": "vdW-DF3-opt2", "program": "VASP 6.6.1", "values": {"formation energy": -0.187}, "magnetic_order": "antiferromagnetic"}], "meta-GGAs": [{"method": "LAK", "program": "VASP 6.6.1", "values": {"formation energy": -0.308}, "magnetic_order": "antiferromagnetic"}, {"method": "MS2", "program": "VASP 6.6.1", "notes": ["In our tests on magnetic metals, MS2's runs in VASP on one structure settled in states up to 0.17 eV per atom apart."], "values": {"formation energy": -0.358}, "magnetic_order": "antiferromagnetic"}, {"method": "OFR2", "program": "VASP 6.6.1", "notes": ["In our tests this functional took one or more elements, which it isn't run on, to energies that seem too low by over 0.1 eV per atom. A compound could do the same."], "values": {"formation energy": -0.295}, "magnetic_order": "antiferromagnetic"}, {"method": "revTPSS", "program": "VASP 6.6.1", "notes": ["In our tests this functional took one or more elements, which it isn't run on, to energies that seem too low by over 0.1 eV per atom. A compound could do the same."], "values": {"formation energy": -0.245}, "magnetic_order": "antiferromagnetic"}, {"method": "r²SCAN", "program": "our DFT code", "values": {"formation energy": -0.404, "cohesive energy": 3.58}, "magnetic_order": "antiferromagnetic", "vCPU_hours": 3.5, "longest_run": "Our DFT code, r²SCAN relaxation (16 atoms, 160 k-points, spin-polarised, 6 steps): 54 s on 16 vCPUs (Intel Xeon)", "notes_on_the_results": {"notes": ["Its formation energy is from antiferromagnetic bcc Cr (space group Im-3m) and black As (space group Cmce, not its usual form)."]}}, {"method": "r²SCAN", "program": "VASP 6.6.1", "values": {"formation energy": -0.411, "cohesive energy": 3.57}, "magnetic_order": "antiferromagnetic", "notes_on_the_results": {"notes": ["Its formation energy is from antiferromagnetic bcc Cr (space group Im-3m) and black As (space group Cmce, not its usual form)."]}}, {"method": "r²SCAN+D3", "program": "our DFT code", "values": {"formation energy": -0.417}, "magnetic_order": "antiferromagnetic", "vCPU_hours": 4.0, "longest_run": "Our DFT code, r²SCAN+D3 single point (8 atoms, 648 k-points, spin-polarised): 63 s on 16 vCPUs (Intel Xeon)"}, {"method": "r²SCAN+D4", "program": "our DFT code", "values": {"formation energy": -0.457}, "magnetic_order": "antiferromagnetic", "vCPU_hours": 4.0, "longest_run": "Our DFT code, r²SCAN+D4 single point (8 atoms, 224 k-points, spin-polarised, light settings): 62 s on 4 vCPUs (Intel Xeon)"}, {"method": "r²SCAN+rVV10", "program": "our DFT code", "values": {"formation energy": -0.411, "cohesive energy": 3.81}, "magnetic_order": "antiferromagnetic", "vCPU_hours": 3.6, "longest_run": "Our DFT code, r²SCAN+rVV10 relaxation (16 atoms, 180 k-points, spin-polarised, 6 steps): 54 s on 16 vCPUs (AMD EPYC)"}, {"method": "SCAN", "program": "VASP 6.6.1", "values": {"formation energy": -0.376}, "magnetic_order": "antiferromagnetic"}], "hybrid functionals": [{"method": "B3LYP", "program": "our DFT code", "values": {"formation energy": -0.347}, "magnetic_order": "antiferromagnetic, undecided", "vCPU_hours": 28, "longest_run": "Our DFT code, B3LYP relaxation (8 atoms, 108 k-points, spin-polarised, 6 steps): 16 min on 16 vCPUs (Intel Xeon)"}, {"method": "HSE06", "program": "our DFT code", "values": {"formation energy": -0.411}, "magnetic_order": "antiferromagnetic, undecided", "vCPU_hours": 24, "longest_run": "Our DFT code, HSE06 relaxation (8 atoms, 108 k-points, spin-polarised, 10 steps): 27 min on 16 vCPUs (Intel Xeon)"}, {"method": "HSE06+D3", "program": "our DFT code", "values": {"formation energy": -0.449}, "magnetic_order": "antiferromagnetic, undecided", "vCPU_hours": 19, "longest_run": "Our DFT code, HSE06+D3 relaxation (8 atoms, 108 k-points, spin-polarised, 7 steps): 12 min on 16 vCPUs (Intel Xeon)"}, {"method": "HSEsol", "program": "our DFT code", "values": {"formation energy": -0.436}, "magnetic_order": "antiferromagnetic, undecided", "vCPU_hours": 32, "longest_run": "Our DFT code, HSEsol relaxation (8 atoms, 108 k-points, spin-polarised, 14 steps): 55 min on 16 vCPUs (AMD EPYC)"}, {"method": "PBE0", "program": "our DFT code", "values": {"formation energy": -0.405}, "magnetic_order": "antiferromagnetic, undecided", "vCPU_hours": 38, "longest_run": "Our DFT code, PBE0 relaxation (8 atoms, 108 k-points, spin-polarised, 7 steps): 38 min on 16 vCPUs (Intel Xeon)", "notes_on_the_results": {"notes": ["Its relaxed structure has space group P6_3/mmc, to within 0.1 Å."]}}, {"method": "r²SCAN0", "program": "our DFT code", "values": {"formation energy": -0.475}, "magnetic_order": "antiferromagnetic, undecided", "vCPU_hours": 37, "longest_run": "Our DFT code, r²SCAN0 relaxation (8 atoms, 108 k-points, spin-polarised, 8 steps): 24 min on 16 vCPUs (Intel Xeon)"}, {"method": "r²SCANh", "program": "our DFT code", "values": {"formation energy": -0.444}, "magnetic_order": "antiferromagnetic, undecided", "vCPU_hours": 27, "longest_run": "Our DFT code, r²SCANh relaxation (8 atoms, 108 k-points, spin-polarised, 10 steps): 26 min on 16 vCPUs (AMD EPYC)"}]}, "without_a_value": [{"methods": ["PBE+U in our DFT code"], "why": "It ran, and gave no value of this that we count."}], "notes_on_the_results": {"notes_on_several_methods": [{"methods": ["BLYP", "vdW-DF2", "LAK", "MS2", "r²SCAN", "r²SCAN+D3", "r²SCAN+D4", "r²SCAN+rVV10", "SCAN", "B3LYP", "HSE06", "HSE06+D3", "HSEsol", "r²SCAN0", "r²SCANh"], "note": "Its relaxed structure has space group P6_3/mmc."}]}}